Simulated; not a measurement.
{"formula": "MnMoF6", "space_group": "P-1", "property": "effective masses", "method": {"name": "r²SCAN+U without spin–orbit coupling or phonons, as the bare bands' conductivity masses, averaged over each edge's carriers at 300 K", "program": "Our DFT code and BoltzTraP2 26.3.1"}, "notes": ["A carrier's mass is the harmonic mean over directions.", "The distance to the next band is the least at one k-point, among the states within 0.1 eV of the edge.", "The moments are held in their order, which a real crystal may have lost at 300 K. Another order, even of nearly the same energy, can halve or double a heavy mass.", "Values are capped at 50 mₑ. A heavier mass is only rough, and the interpolation's noise can make it far too light.", "These masses can depend strongly on the U, and with the same U two codes differed by a quarter in one of our tests. Real carriers in such a crystal may hop as small polarons, which are left out.", "The remaining notes are on the crystal's structure and ground state.", "The gap in r²SCAN+U may be too narrow, but a U on Mo or W can also open a gap in a crystal that is really a metal.", "r²SCAN+U can choose the wrong magnetic order, or give one to a crystal that really has none.", "With a U, an order of the d orbitals can distort a crystal far more than it really does."], "caution": "Some of these results are doubtful; see the notes after them.", "values": {"electron_mass_mₑ": 24, "electron_masses_by_direction_mₑ": {"along [1−1−1]": 9.1, "at 22° from a": "over 50", "at 21° from [11−1]": "over 50"}, "electron_density_of_states_mass_mₑ": 19, "effective_density_of_conduction_states_at_300_K_per_cm3": 2.1e+21, "distance_to_the_next_conduction_band_of_its_spin_eV": 1.04, "hole_mass_mₑ": 6.0, "hole_masses_by_direction_mₑ": {"along [11−1]": 2.4, "at 8° from [1−1−1]": 21, "at 11° from [1−11]": 30}, "hole_density_of_states_mass_mₑ": 11, "effective_density_of_valence_states_at_300_K_per_cm3": 8.7e+20, "distance_to_the_next_valence_band_of_its_spin_eV": 0.11}, "structure": {"cell": {"a": 5.189, "b": 5.231, "c": 5.658, "alpha": 62.96, "beta": 62.72, "gamma": 60.74}, "sites": [["Mn", "1a", 0, 0, 0], ["Mo", "1h", 0.5, 0.5, 0.5], ["F", "2i", 0.1377, 0.7321, 0.7412], ["F", "2i", 0.2565, 0.614, 0.2659], ["F", "2i", 0.3822, 0.1266, 0.7461]], "relaxed_in": "r²SCAN+U (U = 1.7 eV on Mn and 2.7 eV on Mo)", "starting_structure": "a calculated one from the Open Quantum Materials Database"}, "ground_state": {"method": "r²SCAN+U", "program": "our DFT code", "energy_above_hull_meV_per_atom": 0, "magnetic_order": "antiferromagnetic", "kind_of_order_is_decided_in_this_method": false}, "repeats": [{"of": "a calculation of effective masses", "report": ["Carrier masses, on the structure that our DFT code relaxed, by BoltzTraP2 on VASP's bands in r²SCAN+U without spin–orbit coupling, whose gap is 1.80 eV. They are averaged over the carriers in all of a band edge's valleys at 300 K, with one relaxation time.", "Electrons: 10.2 mₑ along [1−1−1], 54 at 23° from [1−11] and 260 at 18° from [11−1], with a harmonic mean of 24.9. Their density-of-states mass, with all bands and valleys, is 18.5 mₑ. At the edge's own wavevector, the next band of its spin lies 1.11 eV higher. Among the states within 0.1 eV of the edge, that vertical distance falls to about 0.97 eV.", "Holes: 4.69 mₑ at 7° from [11−1], 5.74 at 11° from [1−1−1] and 120 at 6° from [1−11], with a harmonic mean of 7.58. Their density-of-states mass, with all bands and valleys, is 11.2 mₑ. At the edge's own wavevector, the next band of its spin lies 0.16 eV lower. Among the states within 0.1 eV of the edge, that vertical distance falls to about 0.07 eV.", "A mass over 50 mₑ is only rough, and the interpolation's noise can make it far too light.", "The magnetic cell is twice as large as the crystal's primitive cell. That folds the bands, so the next band can be the same one, brought from another wavevector.", "Each run chooses its own uniform k-mesh, which here has 240 points, so part of any difference from another run may be the mesh's.", "These masses can depend strongly on the U, and with the same U two codes differed by a quarter in one of our tests. Real carriers in such a crystal may hop as small polarons, which are left out.", "VASP can't search for the lowest filling of the d orbitals, so it was started from the one that our DFT code found, and kept that."], "run_times": {"this_calculation": ["Our DFT code, r²SCAN+U single point, 3 runs (16 atoms, spin-polarised): from 10 s (48 k-points) to 16 s (168 k-points) on 16 vCPUs (AMD EPYC), summing to 36 s.", "Our DFT code, r²SCAN+U single point, 2 runs (16 atoms, 24 k-points, spin-polarised, light settings): 12 s each on 4 vCPUs (AMD EPYC).", "Our DFT code, r²SCAN+U search for the lowest filling of the orbitals, 2 runs (16 atoms, 12 k-points, spin-polarised, light settings): 8 to 59 s each on 4 vCPUs (AMD EPYC).", "BoltzTraP2, band interpolation and Boltzmann transport (16 atoms, 10 bands, 415 irreducible k-points): 16 s on 4 vCPUs (AMD EPYC)."]}}], "notes_on_the_results": {"notes": ["Electrons: 9.10 mₑ along [1−1−1], 88 at 22° from a and 380 at 21° from [11−1], with a harmonic mean of 24.2. Their density-of-states mass, with all bands and valleys, is 19.3 mₑ. At the edge's own wavevector, the next band of its spin lies 1.17 eV higher. Among the states within 0.1 eV of the edge, that vertical distance falls to about 1.04 eV.", "The magnetic cell is twice as large as the crystal's primitive cell. That folds the bands, so the next band can be the same one, brought from another wavevector.", "The remaining notes are on the crystal's structure and ground state.", "The crystal's relaxation began in space group Fm-3m with 8 atoms in the primitive cell, and didn't keep that symmetry.", "The magnetic order is undecided, since the order that was lowest in rougher runs has no final run on this structure.", "The pattern of the opposed spins is in doubt, since the order that was lowest in rougher runs seems to lack a change of structure by which the ground state gained."], "on_the_method": {"known_error": "We have no test on magnets or on bands as narrow as its electrons' and holes', whose masses depend strongly on the functional and the U, and whose real carriers often hop as small polarons."}}, "run_times": {"this_property": ["Our DFT code, r²SCAN+U single point with band energies, 5 runs (16 atoms, 192 k-points, spin-polarised): from 27 s (bands at 122 k-points) to 55 s (bands at 320 k-points) on 16 vCPUs (AMD EPYC), summing to 3.1 min.", "BoltzTraP2, band interpolation and Boltzmann transport (16 atoms, 10 bands, 519 irreducible k-points): 12 s on 4 vCPUs (AMD EPYC).", "Together these used 50 vCPU-minutes."]}}